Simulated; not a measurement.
{"formula": "Cs2RbUF8", "space_group": "I-4m2", "property": "relaxed structure and formation energy", "method": {"name": "r²SCAN+U (U = 1 eV on uranium)", "program": "dft", "known_error": "On oxides and halides of Ce and uranium in our tests, it missed measured formation enthalpies by 0.04 eV per atom on average."}, "notes": ["A learned potential took the relaxation's first steps, and DFT finished it. No distortion of lower symmetry was looked for, except any that an order of spins or orbitals brings, so the crystal may be unstable against one.", "The values with spin–orbit coupling rest on a further run, with no atom moved and the spins started along c. All the others leave it out.", "The hull is built from a list of measured and predicted phases of these elements, in the same method. Most of those were relaxed by a learned potential and then loosely by DFT, which in a few left the potential's cell as it was.", "The energies of the metals with a U, and of O₂, F₂ and Cl₂, each have a shift that is fitted to measured formation enthalpies.", "In our tests on fluorides of Cr and Co, the method favoured the metal's higher valence by about 0.2 eV per metal atom, which bears on the energy above the hull.", "A label such as Cs1 counts that element's sites, in the structure's order.", "The formation energy is relative to bcc Cs, bcc Rb, uranium's fitted energy and F₂'s fitted energy.", "Our list of phases has no other structure of this formula, so none was compared.", "The moments on uranium are the spins alone, without the orbital moment, which opposes the spin and is usually as large or larger. The real moments on uranium, and their order, may be quite different, or they may vanish.", "Uranium has no stable isotope, so this crystal is radioactive.", "The formation energy isn't corrected for spin–orbit coupling.", "In our tests on UO₂, CeO₂ and CeF₃, the gap in r²SCAN+U was about 1 to 3 eV too narrow (against the measured gaps in Chen and Kaltsoyannis, J. Phys. Chem. C 126, 11426, 2022; Lukens et al., Chemical Science, 2023; and Itoh et al., Journal of Luminescence, 2009).", "With spin–orbit coupling a gap in r²SCAN+U is usually too narrow, so it needn't be nearer the real one than the gap without.", "r²SCAN+U can choose the wrong magnetic order, or give one to a crystal that really has none."], "caution": "Some of these results are doubtful; see the notes after them.", "values": {"formation_energy_eV_per_atom": -3.453, "energy_above_hull_meV_per_atom": 10, "band_gap_eV": 1.7, "gap_is_direct": false, "least_direct_gap_eV": 1.71, "density_g_per_cm3": 4.84, "volume_Å3_per_atom": 21.21, "magnetic_order": "ferromagnetic", "kind_of_order_is_decided_in_this_method": false, "net_moment_μB_per_formula_unit": 1.0, "band_gap_with_spin_orbit_eV": 1.4, "dimensions_of_bonding": 3, "is_polar": false, "nearest_neighbours_Å": {"U–F": 2.2, "Rb–F": 2.92, "Cs–F": 2.95}, "neighbours": {"Cs1": "8 F at 2.95 Å [distorted CsF₈ cube]", "Cs2": "8 F at 3.04 Å", "Rb": "8 F at 2.92 Å", "U": "8 F at 2.20 Å [UF₈ cube]", "F": "1 U at 2.20 Å, 1 Rb at 2.92 Å and 2 Cs at 2.95 and 3.04 Å"}, "lowest_mixture_of_other_formulas": [{"formula": "Cs3UF8", "space_group": "P6_3mc", "share_of_atoms": 0.667, "formation_energy_eV_per_atom": -3.463, "structure_is_by_analogy": true}, {"formula": "Rb3UF8", "space_group": "I4/mmm", "share_of_atoms": 0.333, "formation_energy_eV_per_atom": -3.461, "structure_is_by_analogy": true}], "energy_above_that_mixture_meV_per_atom": 10}, "structure": {"cell": {"a": 6.444, "c": 12.258}, "sites": [["Cs", "2a", 0, 0, 0], ["Cs", "2c", 0, 0.5, 0.25], ["Rb", "2b", 0, 0, 0.5], ["U", "2d", 0, 0.5, 0.75], ["F", "16j", 0.1947, 0.3001, 0.6459]], "relaxed_in": "r²SCAN+U (U = 1 eV on uranium)", "before_relaxation": {"source": "a calculated one from the Alexandria database", "space_group": "I-4m2", "cell": {"a": 6.512, "c": 12.396}, "sites": [["Cs", "2a", 0, 0, 0], ["Cs", "2c", 0, 0.5, 0.25], ["Rb", "2b", 0, 0, 0.5], ["U", "2d", 0, 0.5, 0.75], ["F", "16j", 0.1945, 0.301, 0.6464]]}}, "notes_on_the_results": {"notes": ["The lowest orders that were compared lie within 1 meV per magnetic atom of each other, so in this method the crystal would order only below about 10 K, if at all, unless other pairs of spins couple more strongly.", "The magnetic order is undecided, since the lowest states are too close to rank with confidence.", "Occupations of the f shells' natural orbitals, out of 1 for each spin, with U = 1 eV on uranium: U, majority 0.99, 0.17, 0.12, 0.11 × 2, 0.08 × 2 and minority 0.17, 0.11, 0.10 × 2, 0.07 × 2, 0.06. These 5f orbitals are found without spin–orbit coupling, which would mix them, so the real states are combinations of them.", "The electrons with a U may settle in several states, and this is the lowest that a search found in this cell. The orbitals with a U have less symmetry than the starting structure, and the atoms were free to follow.", "The band gap is indirect, from Γ to the zone-boundary point k = (0.5, 0, 0.5). Both edges of the gap belong to the majority spin. The least direct gap within one spin lies at Γ. Here k is in the reciprocal axes of the conventional cell."]}, "run_times": {"relaxation_and_ground_state": ["The learned potential PET-OMat, first guess at the structure, which DFT may not use (12 atoms): 11 s on 4 vCPUs (AMD EPYC).", "r²SCAN+U single point, 11 runs: from 24 s (12 atoms, 3×3×3 k-mesh, spin-polarised, light settings) to 71 s (24 atoms, 16 k-points, spin-polarised, light settings) on 4 vCPUs (Intel Xeon), summing to 7.5 min.", "r²SCAN+U search for the lowest filling of the orbitals, 2 runs (12 atoms, 16 k-points, spin-polarised, light settings): 34 s to 1.9 min each on 4 vCPUs (Intel Xeon).", "r²SCAN+U relaxation (12 atoms, 32 k-points, spin-polarised, 4 steps): 2.3 min on 4 vCPUs (Intel Xeon).", "r²SCAN+U relaxation, 4 runs (spin-polarised): from 37 s (12 atoms, 147 k-points, 2 steps) to 1.9 min (24 atoms, 72 k-points, 2 steps) on 16 vCPUs (Intel Xeon), summing to 4.5 min.", "r²SCAN+U single point with band energies, 2 runs (12 atoms, 144 k-points, spin-polarised): 32 s (bands at 22 k-points) and 57 s (bands at 61 k-points) on 16 vCPUs (Intel Xeon).", "r²SCAN+U single point with band energies (12 atoms, 3×3×3 k-mesh, bands at 13 k-points, spin-polarised): 1.8 min on 4 vCPUs (Intel Xeon).", "r²SCAN+U+SOC single point with band energies, 2 runs (12 atoms, 3×3×3 k-mesh): 40 s (bands at 13 k-points) and 3.5 min (with a search for the band edges over many further k-points) on 16 vCPUs (Intel Xeon).", "Together these used 3.6 vCPU-hours."]}}